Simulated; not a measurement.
{"formula": "MnIn2OsO8", "space_group": "Cmmm", "property": "band gap", "method": {"name": "HSE06, without phonons or spin–orbit coupling", "program": "dft", "known_error": "In our tests on 44 magnetic insulators of 3d metals, HSE06 missed the measured gap, mostly an edge of absorption, by 0.7 eV on average, and was usually too wide."}, "notes": ["Whether the gap is direct is judged in the zone of the magnetic cell, which is twice as large as the crystal's primitive cell and folds its bands.", "HSE06 with spin–orbit coupling isn't set up here for magnets.", "Spin–orbit coupling, which is left out, may change this gap.", "An atomic sphere holds only a third to three quarters of a 4d or 5d ion's spin.", "The remaining notes are on the crystal's structure and ground state.", "The ground state's two gaps alone don't show whether spin–orbit coupling has inverted the bands.", "The magnetic orders were compared without spin–orbit coupling, which is strong on Os, and can change which is lowest.", "r²SCAN+U can choose the wrong magnetic order, or give one to a crystal that really has none."], "caution": "Some of these results are doubtful; see the notes after them.", "structure": {"cell": {"a": 6.518, "b": 6.851, "c": 6.419}, "sites": [["Mn", "2a", 0, 0, 0], ["In", "4l", 0, 0.5, 0.2438], ["Os", "2d", 0, 0, 0.5], ["O", "4g", 0.2866, 0, 0], ["O", "4h", 0.2863, 0, 0.5], ["O", "8n", 0, 0.1813, 0.2799]], "relaxed_in": "r²SCAN+U (U = 1.7 eV on Mn)", "starting_structure": "a calculated one from the Alexandria database"}, "values": {"band_gap_eV": 1.12, "gap_type": "indirect", "least_direct_gap_eV": 1.17, "band_gap_with_spin_orbit_eV": null, "sizes_of_the_largest_moments_within_atomic_spheres_μB": {"Mn": 3.35, "Os": 0.44}}, "ground_state": {"method": "r²SCAN+U", "program": "dft", "energy_above_hull_meV_per_atom": 77, "band_gap_eV": 0.09, "band_gap_with_spin_orbit_eV": 0.12, "magnetic_order": "antiferromagnetic", "kind_of_order_is_decided_in_this_method": false}, "notes_on_the_results": {"notes": ["HSE06 can hold up moments and open a false gap in a compound of a 4d or 5d metal that is really a metal, as many ruthenates and molybdates are.", "The remaining notes are on the crystal's structure and ground state.", "The magnetic order is undecided, since the lowest states are too close to rank with confidence."]}, "run_times": {"this_property": ["HSE06 single point with band energies, 2 runs (24 atoms, 30 k-points, bands at 9 k-points, spin-polarised): 40 to 53 s each on 16 vCPUs."]}}